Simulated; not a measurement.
{"formula": "Sr2MnAlO6", "space_group": "Fm-3m", "property": "electric field gradients and quadrupole couplings", "method": {"name": "r²SCAN+U (U = 1.7 eV on Mn)", "program": "dft", "known_error": "In our tests on 74 crystals, none a known magnet or with a U, 83 quadrupole couplings lay typically 10% from the measured ones, but small ones can be far off, and in four salts with nearly degenerate d orbitals Fe's Mössbauer splittings were mostly 1.6 to 3 times too large."}, "notes": ["The gradients are for atoms at rest. Vzz is the tensor's principal value of largest size. A coupling is the size of eQVzz/h, for the isotope's tabulated quadrupole moment Q (Stone, IAEA, INDC(NDS)-0833, 2021).", "The gradients are those of the magnetic state, whose order, uneven filling of the orbitals or slight distortion can give a site a gradient or an asymmetry that the structure's symmetry forbids. Where it makes a site's atoms differ, the largest is given. An NQR line leaves out the hyperfine field of that order, which would split it.", "The remaining notes are on the crystal's structure and ground state.", "r²SCAN+U can choose the wrong magnetic order, or give one to a crystal that really has none."], "caution": "The crystal's structure or ground state is in some doubt; see the notes after the results.", "values": {"sites": {"Sr": {"Vzz_1e21_V_per_m2": 0.0}, "Mn": {"Vzz_1e21_V_per_m2": 0.0}, "Al": {"Vzz_1e21_V_per_m2": 0.0}, "O": {"Vzz_1e21_V_per_m2": 5.84, "asymmetry": 0.0, "Vzz_axis": "along ⟨100⟩ (along its bonds to Al and Mn)", "isotope": "17O", "quadrupole_coupling_size_MHz": 3.61, "highest_NQR_line_MHz": 1.08}}}, "structure": {"cell": {"a": 7.601}, "sites": [["Sr", "8c", 0.25, 0.25, 0.25], ["Mn", "4a", 0, 0, 0], ["Al", "4b", 0.5, 0.5, 0.5], ["O", "24e", 0.2496, 0, 0]], "relaxed_in": "r²SCAN+U (U = 1.7 eV on Mn)", "starting_structure": "a calculated one from the Alexandria database"}, "ground_state": {"method": "r²SCAN+U", "program": "dft", "energy_above_hull_meV_per_atom": 43, "magnetic_order": "ferromagnetic"}, "notes_on_the_results": {"notes": ["Among the atoms of O, Vzz lies along 3 different directions.", "By Löwdin's projections, O's p orbital along the axis of Vzz holds 1.58 electrons, and the two across it 1.70 each on average. These counts move charge from anions to cations, so they compare only between sites with like neighbours, and to about 0.03 electron. In our tests an imbalance of under 0.2 electron followed the gradient poorly.", "The remaining notes are on the crystal's structure and ground state.", "The Mn ions lie on a symmetry axis and, by a rough count from the net moment, may have their d level partly filled. Uniform strains that split it led to no clearly lower state, but no run started from a Jahn–Teller distortion that alternates from ion to ion. So r²SCAN+U could have missed a gap that needs such a distortion, or an order of the orbitals or charges.", "The electrons with a U may settle in several states, and this is the lowest that a search found in this cell.", "The crystal comes out as a metal with its U, which suits insulators: a U favours moments, and an order of charges or orbitals that would open a gap can be missed."]}, "run_times": {"this_property": ["r²SCAN+U single point with electric field gradients (10 atoms, 15×15×15 k-mesh, spin-polarised): 18 s on 16 vCPUs (AMD EPYC).", "r²SCAN+U single point with electric field gradients (10 atoms, 12×12×12 k-mesh, spin-polarised): 33 s on 4 vCPUs (AMD EPYC).", "r²SCAN+U single point (10 atoms, 1,024 k-points, spin-polarised): 29 s on 4 vCPUs (AMD EPYC).", "Together these used 8.9 vCPU-minutes."]}}